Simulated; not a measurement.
{"pair": "K–Ru", "atomic_numbers": [19, 44], "series": ["Short-range repulsion between K and another atom", "Short-range repulsion between Ru and another atom"], "about": "The energy of two neutral atoms as they're pushed together, over that of the separate atoms in the same method. It sets how an ion scatters and slows in plasma etching, sputtering and implantation. Each value is that of the lowest electronic state found with the nuclei at rest. A real collision can be too fast to stay in that state, and can eject electrons, and in a solid the neighbours change the last few eV.", "method": "All-electron calculations in PySCF, spin-unrestricted, with scalar relativity (spin-free X2C), Gaussian nuclei, density fitting and no spin–orbit coupling. The basis is Dyall's uncontracted all-electron triple-zeta one, to which we added even-tempered diffuse functions, and d and f functions in its gaps. It has no counterpoise correction. Of the functionals, r²SCAN is the main one, and only ωB97M-V has a term for dispersion.", "search": "At each distance r²SCAN searched the spins and the numbers of filled σ, π, δ and φ orbitals, in the like double-zeta basis, with real orbitals and the symmetry C2v. It moved one electron at a time, tried the neighbouring distances' configurations and orbitals, and tried opposite spins on the two atoms. The other methods ranked up to twelve of its configurations within 2 eV of its lowest, in that basis. Its own lowest few and each of theirs were then run in the triple-zeta basis, where each method gives its lowest. They all start from r²SCAN's orbitals, so they can miss a state that it puts higher or lacks, as where Hartree–Fock would part the two spins further, or slide into another of the same symmetry. No solution's stability was tested, so one may be a saddle point, and too high. For each free atom, up to eight within 2 eV were run in every method. A d-block atom was also run from every high-spin filling of its s and d orbitals, and of their hybrids. Under about 100 eV, Hartree–Fock then made a like search of its own for the pair, and gives the lower of its two results. MP2 and CCSD(T) weren't run on that search's states.", "correlated_methods": "CCSD(T) is unrestricted MP2 in the triple-zeta basis, plus the difference between CCSD(T) and MP2 in the double-zeta one, without its highest empty orbitals. For the pair it's the lowest over the configurations that are lowest in r²SCAN, ωB97M-V or MP2. A run with an amplitude over 0.6 has broken down, and isn't counted, for the pair or for an atom. CCSD(T) also needs the same Hartree–Fock determinant in both bases. So under 100 eV it isn't given where a jump in the difference between their MP2 correlation energies suggests otherwise, as at about 0.2% of points. MP2 and CCSD(T) correlate the outer 25 of the 63 electrons, and are given only at distances where a gap still lies between those and the rest. In MP2 tests of four heavy pairs that freeze shallow shells, that raised the repulsion by up to 4% at 20 to 110 eV, and by up to 16% at a few eV.", "formulas": "ZBL, Kr–C and Molière aren't calculations of this pair. They're the general screened Coulomb formulas that simulators of sputtering and implantation use, with the last two on Firsov's screening length, as in SDTrimSP's manual (Mutzke et al., report IPP 2019-02).", "numerical_checks": "A sample of 89 pairs was searched again, about twice as widely. Atoms with open d shells are the hardest to search, and there is one such atom in 39 of those pairs, and two in 14. Of the sample's 1845 distances, the second search was over 0.05 eV lower at 5 (at worst by 0.08 eV, for Mg–La at 2.2 Å, or 4% of its energy of 2.11 eV), and the first at 4 (at worst by 0.12 eV, for Br–Zr at 2 Å, or 7.1% of its energy of -1.67 eV). At 24 test geometries of 12 pairs, a much finer grid, exact integrals on the same density, and dropping fewer nearly dependent functions each moved r²SCAN's repulsion by at most 0.004 eV, and at most 0.7%.", "lab_check": "This sort of pair hasn't been checked against measurements, which we have only for pairs of noble gases. Pairs of noble gases missed our check against 26 curves of 14 pairs, which were fitted to the scattering of fast beams between 1954 and 1974, and mostly come from one review (Leonas, Sov. Phys. Usp. 15, 266 (1973)). At the middles of those curves, from 0.4 to 78 eV, r²SCAN's closest approach is off by a mean 5.4% (the mark was 5%, the signed mean is +3.7% and the worst 13%), CCSD(T)'s by 5.4% and the ZBL formula's by 9.7%. In its changes between pairs, of a mean 0.61 Å, r²SCAN is off by 21% (the mark was a third), with the right sign in 219 of the 222 over 0.1 Å.", "doubts": ["Some of these results are doubtful; see the notes after them."], "free_atoms_in_r²SCAN": {"K": {"spin": 1, "highest_filled_level_eV": -2.59}, "Ru": {"spin": 4, "highest_filled_level_eV": -4.29}}, "energies_eV": [{"distance_Å": 0.25, "r²SCAN": 8844.6, "LDA": 8823.5, "PBE0": 8840.7, "ωB97M-V": 8845.7, "Hartree–Fock": 8857.4, "ZBL": 8889.8, "Kr–C": 8771.3, "Molière": 8755.2}, {"distance_Å": 0.3, "r²SCAN": 5878.6, "LDA": 5859.5, "PBE0": 5875.6, "ωB97M-V": 5879.8, "Hartree–Fock": 5892.8, "MP2": 5886.8, "CCSD(T)": 5888.1, "ZBL": 5776.7, "Kr–C": 5741.7, "Molière": 5927.5}, {"distance_Å": 0.35, "r²SCAN": 4044.1, "LDA": 4028.9, "PBE0": 4041.9, "ωB97M-V": 4044.8, "Hartree–Fock": 4054.7, "MP2": 4050.4, "CCSD(T)": 4051.0, "ZBL": 3917.3, "Kr–C": 3913.4, "Molière": 4200.2}, {"distance_Å": 0.4, "r²SCAN": 2804.8, "LDA": 2792.3, "PBE0": 2803.0, "ωB97M-V": 2804.9, "Hartree–Fock": 2813.1, "MP2": 2807.4, "CCSD(T)": 2808.4, "ZBL": 2746.4, "Kr–C": 2750.6, "Molière": 3073.7}, {"distance_Å": 0.45, "r²SCAN": 2012.4, "LDA": 2001.9, "PBE0": 2011.3, "ωB97M-V": 2012.7, "Hartree–Fock": 2020.4, "MP2": 2014.1, "CCSD(T)": 2015.4, "ZBL": 1977.8, "Kr–C": 1981.7, "Molière": 2302.2}, {"distance_Å": 0.5, "r²SCAN": 1484.3, "LDA": 1475.1, "PBE0": 1483.6, "ωB97M-V": 1484.8, "Hartree–Fock": 1492.1, "MP2": 1485.8, "CCSD(T)": 1487.2, "ZBL": 1455.9, "Kr–C": 1457.1, "Molière": 1754.3}, {"distance_Å": 0.6, "r²SCAN": 856.3, "LDA": 848.8, "PBE0": 855.8, "ωB97M-V": 856.8, "Hartree–Fock": 863.2, "MP2": 857.7, "CCSD(T)": 858.9, "ZBL": 830.8, "Kr–C": 827.8, "Molière": 1056.5}, {"distance_Å": 0.7, "r²SCAN": 514.9, "LDA": 509.0, "PBE0": 514.8, "ωB97M-V": 515.6, "Hartree–Fock": 521.8, "MP2": 515.9, "CCSD(T)": 517.2, "ZBL": 499.5, "Kr–C": 495.2, "Molière": 657.7}, {"distance_Å": 0.8, "r²SCAN": 305.0, "LDA": 300.0, "PBE0": 304.9, "ωB97M-V": 305.5, "Hartree–Fock": 311.6, "MP2": 305.1, "CCSD(T)": 306.6, "ZBL": 312.1, "Kr–C": 307.9, "Molière": 418.8}, {"distance_Å": 0.9, "r²SCAN": 182.8, "LDA": 178.7, "PBE0": 182.9, "ωB97M-V": 183.4, "Hartree–Fock": 189.3, "MP2": 182.8, "CCSD(T)": 184.3, "ZBL": 201.0, "Kr–C": 197.2, "Molière": 271.1}, {"distance_Å": 1.0, "r²SCAN": 113.3, "LDA": 109.7, "PBE0": 113.4, "ωB97M-V": 113.8, "Hartree–Fock": 119.8, "MP2": 112.8, "CCSD(T)": 114.5, "ZBL": 132.6, "Kr–C": 129.2, "Molière": 177.8}, {"distance_Å": 1.1, "r²SCAN": 72.2, "LDA": 68.86, "PBE0": 72.44, "ωB97M-V": 72.88, "Hartree–Fock": 78.92, "MP2": 71.4, "CCSD(T)": 73.33, "ZBL": 89.35, "Kr–C": 86.13, "Molière": 117.7}, {"distance_Å": 1.2, "r²SCAN": 46.53, "LDA": 43.46, "PBE0": 46.77, "ωB97M-V": 47.14, "Hartree–Fock": 53.2, "MP2": 45.75, "CCSD(T)": 47.55, "ZBL": 61.31, "Kr–C": 58.2, "Molière": 78.64}, {"distance_Å": 1.3, "r²SCAN": 30.14, "LDA": 27.29, "PBE0": 30.36, "ωB97M-V": 30.64, "Hartree–Fock": 36.47, "MP2": 29.35, "CCSD(T)": 31.03, "ZBL": 42.77, "Kr–C": 39.74, "Molière": 52.89}, {"distance_Å": 1.4, "r²SCAN": 19.13, "LDA": 16.61, "PBE0": 19.33, "ωB97M-V": 19.48, "Hartree–Fock": 24.86, "MP2": 18.47, "CCSD(T)": 19.92, "ZBL": 30.29, "Kr–C": 27.36, "Molière": 35.79}, {"distance_Å": 1.5, "r²SCAN": 11.76, "LDA": 9.425, "PBE0": 11.95, "ωB97M-V": 12.01, "Hartree–Fock": 17.11, "MP2": 11.11, "CCSD(T)": 12.42, "ZBL": 21.75, "Kr–C": 18.97, "Molière": 24.34}, {"distance_Å": 1.6, "r²SCAN": 7.02, "LDA": 4.861, "PBE0": 7.225, "ωB97M-V": 7.18, "Hartree–Fock": 12.02, "MP2": 6.46, "CCSD(T)": 7.586, "ZBL": 15.82, "Kr–C": 13.23, "Molière": 16.63}, {"distance_Å": 1.8, "r²SCAN": 2.307, "LDA": 0.436, "PBE0": 2.532, "ωB97M-V": 2.318, "Hartree–Fock": 6.539, "MP2": 2.389, "CCSD(T)": 2.784, "ZBL": 8.66, "Kr–C": 6.52, "Molière": 7.846}, {"distance_Å": 2.0, "r²SCAN": 0.767, "LDA": -0.836, "PBE0": 1.015, "ωB97M-V": 0.701, "Hartree–Fock": 3.681, "MP2": 0.951, "CCSD(T)": 1.121, "ZBL": 4.93, "Kr–C": 3.259, "Molière": 3.749}, {"distance_Å": 2.2, "r²SCAN": 0.043, "LDA": -1.161, "PBE0": 0.266, "ωB97M-V": -0.003, "Hartree–Fock": 2.126, "MP2": 0.124, "CCSD(T)": 0.125, "ZBL": 2.897, "Kr–C": 1.647, "Molière": 1.81}, {"distance_Å": 2.4, "r²SCAN": -0.436, "LDA": -1.382, "PBE0": -0.289, "ωB97M-V": -0.575, "Hartree–Fock": 1.247, "MP2": -0.34, "CCSD(T)": -0.54, "ZBL": 1.746, "Kr–C": 0.839, "Molière": 0.881}, {"distance_Å": 2.6, "r²SCAN": -0.834, "LDA": -1.514, "PBE0": -0.675, "ωB97M-V": -0.955, "Hartree–Fock": 0.69, "MP2": -0.731, "CCSD(T)": -0.946, "ZBL": 1.073, "Kr–C": 0.431, "Molière": 0.432}], "closest_approach": {"about": "The turning point of a head-on collision with that energy in the centre-of-mass frame, by interpolating each method's energies.", "values": [{"energy_eV": 1, "distance_Å": {"r²SCAN": 1.957, "LDA": 1.755, "PBE0": 2.003, "ωB97M-V": 1.947, "Hartree–Fock": 2.477, "MP2": 1.991, "CCSD(T)": 2.02, "ZBL": 2.63, "Kr–C": 2.348, "Molière": 2.365}, "formulas'_errors_in_%_of_r²SCAN's_distance": {"ZBL": 34.4, "Kr–C": 20.0, "Molière": 20.8}, "of_the_methods_but_Hartree–Fock": {"spread_in_%_of_r²SCAN's_distance": 13.5, "against_ZBL": "all stop the atoms closer together"}}, {"energy_eV": 3, "distance_Å": {"r²SCAN": 1.752, "LDA": 1.66, "PBE0": 1.765, "ωB97M-V": 1.754, "Hartree–Fock": 2.074, "MP2": 1.752, "CCSD(T)": 1.784, "ZBL": 2.187, "Kr–C": 2.024, "Molière": 2.061}, "formulas'_errors_in_%_of_r²SCAN's_distance": {"ZBL": 24.8, "Kr–C": 15.5, "Molière": 17.6}, "of_the_methods_but_Hartree–Fock": {"spread_in_%_of_r²SCAN's_distance": 7.1, "against_ZBL": "all stop the atoms closer together"}}, {"energy_eV": 10, "distance_Å": {"r²SCAN": 1.532, "LDA": 1.49, "PBE0": 1.536, "ωB97M-V": 1.536, "Hartree–Fock": 1.657, "MP2": 1.52, "CCSD(T)": 1.544, "ZBL": 1.751, "Kr–C": 1.679, "Molière": 1.735}, "formulas'_errors_in_%_of_r²SCAN's_distance": {"ZBL": 14.3, "Kr–C": 9.6, "Molière": 13.3}, "of_the_methods_but_Hartree–Fock": {"spread_in_%_of_r²SCAN's_distance": 3.5, "against_ZBL": "all stop the atoms closer together"}}, {"energy_eV": 30, "distance_Å": {"r²SCAN": 1.301, "LDA": 1.28, "PBE0": 1.303, "ωB97M-V": 1.305, "Hartree–Fock": 1.351, "MP2": 1.295, "CCSD(T)": 1.308, "ZBL": 1.403, "Kr–C": 1.375, "Molière": 1.446}, "formulas'_errors_in_%_of_r²SCAN's_distance": {"ZBL": 7.8, "Kr–C": 5.7, "Molière": 11.1}, "of_the_methods_but_Hartree–Fock": {"spread_in_%_of_r²SCAN's_distance": 2.1, "against_ZBL": "all stop the atoms closer together"}}, {"energy_eV": 100, "distance_Å": {"r²SCAN": 1.027, "LDA": 1.02, "PBE0": 1.028, "ωB97M-V": 1.028, "Hartree–Fock": 1.042, "MP2": 1.026, "CCSD(T)": 1.03, "ZBL": 1.071, "Kr–C": 1.063, "Molière": 1.14}, "formulas'_errors_in_%_of_r²SCAN's_distance": {"ZBL": 4.3, "Kr–C": 3.5, "Molière": 11.0}, "of_the_methods_but_Hartree–Fock": {"spread_in_%_of_r²SCAN's_distance": 1.0, "against_ZBL": "all stop the atoms closer together"}}, {"energy_eV": 300, "distance_Å": {"r²SCAN": 0.803, "LDA": 0.8, "PBE0": 0.803, "ωB97M-V": 0.804, "Hartree–Fock": 0.808, "MP2": 0.803, "CCSD(T)": 0.804, "ZBL": 0.809, "Kr–C": 0.806, "Molière": 0.876}, "formulas'_errors_in_%_of_r²SCAN's_distance": {"ZBL": 0.7, "Kr–C": 0.3, "Molière": 9.1}, "of_the_methods_but_Hartree–Fock": {"spread_in_%_of_r²SCAN's_distance": 0.5, "against_ZBL": "all stop the atoms closer together"}}, {"energy_eV": 1000, "distance_Å": {"r²SCAN": 0.571, "LDA": 0.569, "PBE0": 0.571, "ωB97M-V": 0.571, "Hartree–Fock": 0.572, "MP2": 0.571, "CCSD(T)": 0.571, "ZBL": 0.566, "Kr–C": 0.565, "Molière": 0.611}, "formulas'_errors_in_%_of_r²SCAN's_distance": {"ZBL": -0.9, "Kr–C": -0.9, "Molière": 7.1}, "of_the_methods_but_Hartree–Fock": {"spread_in_%_of_r²SCAN's_distance": 0.3, "against_ZBL": "all stop the atoms farther apart"}}, {"energy_eV": 3000, "distance_Å": {"r²SCAN": 0.3905, "LDA": 0.3899, "PBE0": 0.3904, "ωB97M-V": 0.3905, "Hartree–Fock": 0.3909, "MP2": 0.3906, "CCSD(T)": 0.3907, "ZBL": 0.3872, "Kr–C": 0.3873, "Molière": 0.4041}, "formulas'_errors_in_%_of_r²SCAN's_distance": {"ZBL": -0.8, "Kr–C": -0.8, "Molière": 3.5}, "of_the_methods_but_Hartree–Fock": {"spread_in_%_of_r²SCAN's_distance": 0.2, "against_ZBL": "all stop the atoms farther apart"}}]}, "momentum_transfer_cross_section": {"about": "The classical scattering integral of 1 − cos θ over the impact area, at that energy in the centre-of-mass frame, by our own quadrature. A calculated curve counts only where it's positive, so the pair's attraction is left out. The nuclear stopping is the energy that the moving atom loses to one at rest, integrated over the impact area, and so is that area times half its loss in a head-on collision. It's for the elements' mean masses, and leaves out electronic stopping.", "values": [{"energy_eV": 100, "area_Å²": {"r²SCAN": 3.86, "LDA": 3.8, "PBE0": 3.86, "ωB97M-V": 3.88, "MP2": 3.84, "CCSD(T)": 3.89, "ZBL": 4.25, "Kr–C": 4.17, "Molière": 4.73}, "formulas'_errors_in_%_of_r²SCAN's_area": {"ZBL": 10.0, "Kr–C": 8.0, "Molière": 22.5}, "nuclear_stopping": {"K on Ru": {"energy_in_the_laboratory_eV": 139, "eV_Å²": {"r²SCAN": 216.0, "ZBL": 237.0}}, "Ru on K": {"energy_in_the_laboratory_eV": 359, "eV_Å²": {"r²SCAN": 557.0, "ZBL": 613.0}}}}, {"energy_eV": 300, "area_Å²": {"r²SCAN": 2.4, "LDA": 2.38, "PBE0": 2.4, "ωB97M-V": 2.4, "MP2": 2.4, "CCSD(T)": 2.41, "ZBL": 2.5, "Kr–C": 2.48, "Molière": 2.91}, "formulas'_errors_in_%_of_r²SCAN's_area": {"ZBL": 4.1, "Kr–C": 3.3, "Molière": 21.2}, "nuclear_stopping": {"K on Ru": {"energy_in_the_laboratory_eV": 416, "eV_Å²": {"r²SCAN": 402.0, "ZBL": 418.0}}, "Ru on K": {"energy_in_the_laboratory_eV": 1076, "eV_Å²": {"r²SCAN": 1040.0, "ZBL": 1080.0}}}}, {"energy_eV": 1000, "area_Å²": {"r²SCAN": 1.3, "LDA": 1.29, "PBE0": 1.3, "ωB97M-V": 1.3, "MP2": 1.3, "CCSD(T)": 1.3, "ZBL": 1.28, "Kr–C": 1.27, "Molière": 1.51}, "formulas'_errors_in_%_of_r²SCAN's_area": {"ZBL": -1.9, "Kr–C": -2.2, "Molière": 15.9}, "nuclear_stopping": {"K on Ru": {"energy_in_the_laboratory_eV": 1387, "eV_Å²": {"r²SCAN": 725.0, "ZBL": 712.0}}, "Ru on K": {"energy_in_the_laboratory_eV": 3585, "eV_Å²": {"r²SCAN": 1880.0, "ZBL": 1840.0}}}}, {"energy_eV": 3000, "area_Å²": {"r²SCAN": 0.638, "LDA": 0.636, "PBE0": 0.638, "ωB97M-V": 0.638, "MP2": 0.639, "CCSD(T)": 0.639, "ZBL": 0.627, "Kr–C": 0.627, "Molière": 0.711}, "formulas'_errors_in_%_of_r²SCAN's_area": {"ZBL": -1.8, "Kr–C": -1.7, "Molière": 11.5}, "nuclear_stopping": {"K on Ru": {"energy_in_the_laboratory_eV": 4161, "eV_Å²": {"r²SCAN": 1070.0, "ZBL": 1050.0}}, "Ru on K": {"energy_in_the_laboratory_eV": 10755, "eV_Å²": {"r²SCAN": 2760.0, "ZBL": 2710.0}}}}]}, "electronic_states": {"about": "In r²SCAN. The screening is the energy as a share of the bare nuclei's repulsion. The spin is the excess of electrons with one spin over those with the other, or 2S. Where S² is well over S(S + 1), the determinant mixes several spin states, and its spin needn't be the true ground state's. Other methods' spins are given where their lowest configuration's differs. A dipole is positive if the second atom's end is. The next configuration's energy is over the lowest's, and is given only where one that was run lies within 1 eV. It has to differ in its numbers of σ, π, δ or φ electrons, or of doubly filled orbitals.", "values": [{"distance_Å": 0.25, "screening": 0.184, "electrons": "25 σ, 26 π, 12 δ", "spin": 3, "S²": 3.78, "highest_filled_level_eV": -5.67, "dipole_D": 0.64, "starts_tried": 17}, {"distance_Å": 0.3, "screening": 0.147, "electrons": "25 σ, 26 π, 12 δ", "spin": 3, "S²": 3.77, "highest_filled_level_eV": -4.55, "dipole_D": -0.05, "next_configuration_eV": 0.72, "starts_tried": 29}, {"distance_Å": 0.35, "screening": 0.118, "electrons": "27 σ, 27 π, 9 δ", "spin": 3, "S²": 3.82, "highest_filled_level_eV": -5.45, "dipole_D": -0.95, "next_configuration_eV": 0.64, "starts_tried": 23}, {"distance_Å": 0.4, "screening": 0.0932, "electrons": "27 σ, 28 π, 8 δ", "spin": 1, "S²": 0.76, "highest_filled_level_eV": -6.16, "dipole_D": -1.52, "starts_tried": 16}, {"distance_Å": 0.45, "screening": 0.0752, "electrons": "27 σ, 28 π, 8 δ", "spin": 1, "S²": 0.76, "highest_filled_level_eV": -5.22, "dipole_D": -2.01, "starts_tried": 6}, {"distance_Å": 0.5, "screening": 0.0617, "electrons": "27 σ, 28 π, 8 δ", "spin": 1, "S²": 0.75, "highest_filled_level_eV": -4.45, "dipole_D": -2.01, "starts_tried": 5}, {"distance_Å": 0.6, "screening": 0.0427, "electrons": "27 σ, 28 π, 8 δ", "spin": 1, "S²": 0.75, "highest_filled_level_eV": -4.03, "dipole_D": -1.28, "starts_tried": 5}, {"distance_Å": 0.7, "screening": 0.0299, "electrons": "27 σ, 28 π, 8 δ", "spin": 1, "S²": 0.75, "highest_filled_level_eV": -4.05, "dipole_D": -0.9, "starts_tried": 5}, {"distance_Å": 0.8, "screening": 0.0203, "electrons": "27 σ, 28 π, 8 δ", "spin": 1, "S²": 0.75, "highest_filled_level_eV": -4.5, "dipole_D": -0.35, "starts_tried": 6}, {"distance_Å": 0.9, "screening": 0.0137, "electrons": "27 σ, 28 π, 8 δ", "spin": 1, "S²": 0.76, "highest_filled_level_eV": -5.01, "dipole_D": 0.81, "starts_tried": 6}, {"distance_Å": 1.0, "screening": 0.00941, "electrons": "27 σ, 28 π, 8 δ", "spin": 1, "S²": 0.75, "highest_filled_level_eV": -5.51, "dipole_D": 1.78, "next_configuration_eV": 0.75, "starts_tried": 6}, {"distance_Å": 1.1, "screening": 0.0066, "electrons": "28 σ, 27 π, 8 δ", "spin": 1, "S²": 0.75, "highest_filled_level_eV": -5.21, "dipole_D": 1.24, "next_configuration_eV": 0.24, "starts_tried": 11}, {"distance_Å": 1.2, "screening": 0.00464, "electrons": "28 σ, 27 π, 8 δ", "spin": 1, "S²": 0.75, "highest_filled_level_eV": -4.92, "dipole_D": 1.13, "next_configuration_eV": 0.72, "starts_tried": 11}, {"distance_Å": 1.3, "screening": 0.00325, "electrons": "28 σ, 27 π, 8 δ", "spin": 1, "S²": 0.76, "highest_filled_level_eV": -4.72, "dipole_D": 0.71, "next_configuration_eV": 0.27, "starts_tried": 17}, {"distance_Å": 1.4, "screening": 0.00223, "electrons": "28 σ, 28 π, 7 δ", "spin": 1, "S²": 0.75, "highest_filled_level_eV": -4.66, "dipole_D": 0.29, "next_configuration_eV": 0.3, "starts_tried": 13}, {"distance_Å": 1.5, "screening": 0.00146, "electrons": "28 σ, 28 π, 7 δ", "spin": 1, "S²": 0.75, "highest_filled_level_eV": -4.39, "dipole_D": -0.4, "next_configuration_eV": 0.67, "starts_tried": 15}, {"distance_Å": 1.6, "screening": 0.000933, "electrons": "28 σ, 28 π, 7 δ", "spin": 1, "S²": 0.76, "highest_filled_level_eV": -4.03, "dipole_D": -1.09, "next_configuration_eV": 0.88, "starts_tried": 14}, {"distance_Å": 1.8, "screening": 0.000345, "electrons": "28 σ, 28 π, 7 δ", "spin": 1, "S²": 0.77, "highest_filled_level_eV": -3.4, "dipole_D": -2.43, "next_configuration_eV": 1.0, "starts_tried": 16}, {"distance_Å": 2.0, "screening": 0.000127, "electrons": "28 σ, 28 π, 7 δ", "spin": 1, "S²": 1.06, "highest_filled_level_eV": -3.08, "dipole_D": -3.89, "spin_in_other_methods": {"Hartree–Fock": 3}, "next_configuration_eV": 0.2, "starts_tried": 22}, {"distance_Å": 2.2, "screening": 7.91e-06, "electrons": "28 σ, 28 π, 7 δ", "spin": 3, "S²": 3.75, "highest_filled_level_eV": -2.6, "dipole_D": -5.99, "next_configuration_eV": 0.11, "starts_tried": 20}, {"distance_Å": 2.4, "screening": -8.7e-05, "electrons": "29 σ, 28 π, 6 δ", "spin": 3, "S²": 3.82, "highest_filled_level_eV": -3.36, "dipole_D": -6.24, "next_configuration_eV": 0.13, "starts_tried": 19}, {"distance_Å": 2.6, "screening": -0.00018, "electrons": "29 σ, 28 π, 6 δ", "spin": 3, "S²": 3.82, "highest_filled_level_eV": -3.31, "dipole_D": -6.48, "next_configuration_eV": 0.11, "starts_tried": 19}]}, "convergence_with_the_basis": [{"distance_Å": 0.4, "r²SCAN_eV": {"double_zeta": 2826.9, "triple_zeta": 2804.8, "quadruple_zeta": 2802.2}, "triple_over_quadruple_in_%": 0.1}, {"distance_Å": 0.8, "r²SCAN_eV": {"double_zeta": 311.2, "triple_zeta": 305.0, "quadruple_zeta": 304.4}, "triple_over_quadruple_in_%": 0.2}, {"distance_Å": 1.3, "r²SCAN_eV": {"double_zeta": 31.53, "triple_zeta": 30.14, "quadruple_zeta": 30.0}, "triple_over_quadruple_in_%": 0.5}, {"distance_Å": 1.8, "r²SCAN_eV": {"double_zeta": 2.515, "triple_zeta": 2.307, "quadruple_zeta": 2.284}, "triple_over_quadruple_in_%": 1.0}], "against_VASP": {"about": "How close VASP's PAW files can come. These are other runs than those above: r²SCAN without spin and with Fermi smearing of 0.3 eV, for the pair and its atoms, so that both codes treat spin and occupations alike. The values are free energies. VASP had its PBE-made files, a cubic box of 11 Å and the stated cutoff. Its error is against PySCF with all electrons, and includes those of its frozen cores, its overlapping spheres, its cutoff and its box, and that of PySCF's basis. The box's reached 3.5% in tests with Cs, at 3 eV. VASP's error is given as a percentage only where the all-electron repulsion is over 3 eV. A null is a run that didn't converge or finish, as VASP's may not where its spheres overlap far.", "values": [{"distance_Å": 0.9, "all_electrons_eV": 181.6, "VASP_eV": {"K_pv and Ru at 400 eV": 108.5, "K_sv and Ru_pv at 400 eV": 191.0, "K_sv_GW and Ru_sv_GW at 900 eV": 227.4}, "error_in_%": {"K_pv and Ru at 400 eV": -40.3, "K_sv and Ru_pv at 400 eV": 5.2, "K_sv_GW and Ru_sv_GW at 900 eV": 25.2}}, {"distance_Å": 1.0, "all_electrons_eV": 112.0, "VASP_eV": {"K_pv and Ru at 400 eV": 68.92, "K_sv and Ru_pv at 400 eV": 123.9, "K_sv_GW and Ru_sv_GW at 900 eV": 143.1}, "error_in_%": {"K_pv and Ru at 400 eV": -38.4, "K_sv and Ru_pv at 400 eV": 10.6, "K_sv_GW and Ru_sv_GW at 900 eV": 27.8}}, {"distance_Å": 1.1, "all_electrons_eV": 70.62, "VASP_eV": {"K_pv and Ru at 400 eV": 43.51, "K_sv and Ru_pv at 400 eV": 83.97, "K_sv_GW and Ru_sv_GW at 900 eV": 88.3}, "error_in_%": {"K_pv and Ru at 400 eV": -38.4, "K_sv and Ru_pv at 400 eV": 18.9, "K_sv_GW and Ru_sv_GW at 900 eV": 25.0}}, {"distance_Å": 1.2, "all_electrons_eV": 44.98, "VASP_eV": {"K_pv and Ru at 400 eV": 27.6, "K_sv and Ru_pv at 400 eV": 57.49, "K_sv_GW and Ru_sv_GW at 900 eV": 53.56}, "error_in_%": {"K_pv and Ru at 400 eV": -38.6, "K_sv and Ru_pv at 400 eV": 27.8, "K_sv_GW and Ru_sv_GW at 900 eV": 19.1}}, {"distance_Å": 1.3, "all_electrons_eV": 28.5, "VASP_eV": {"K_pv and Ru at 400 eV": 17.78, "K_sv and Ru_pv at 400 eV": 37.41, "K_sv_GW and Ru_sv_GW at 900 eV": 32.2}, "error_in_%": {"K_pv and Ru at 400 eV": -37.6, "K_sv and Ru_pv at 400 eV": 31.3, "K_sv_GW and Ru_sv_GW at 900 eV": 13.0}}, {"distance_Å": 1.4, "all_electrons_eV": 17.6, "VASP_eV": {"K_pv and Ru at 400 eV": 11.64, "K_sv and Ru_pv at 400 eV": 22.93, "K_sv_GW and Ru_sv_GW at 900 eV": 19.06}, "error_in_%": {"K_pv and Ru at 400 eV": -33.9, "K_sv and Ru_pv at 400 eV": 30.3, "K_sv_GW and Ru_sv_GW at 900 eV": 8.3}}, {"distance_Å": 1.5, "all_electrons_eV": 10.39, "VASP_eV": {"K_pv and Ru at 400 eV": 7.599, "K_sv and Ru_pv at 400 eV": 13.35, "K_sv_GW and Ru_sv_GW at 900 eV": 10.89}, "error_in_%": {"K_pv and Ru at 400 eV": -26.9, "K_sv and Ru_pv at 400 eV": 28.4, "K_sv_GW and Ru_sv_GW at 900 eV": 4.8}}, {"distance_Å": 1.6, "all_electrons_eV": 5.725, "VASP_eV": {"K_pv and Ru at 400 eV": 4.804, "K_sv and Ru_pv at 400 eV": 7.347, "K_sv_GW and Ru_sv_GW at 900 eV": 5.863}, "error_in_%": {"K_pv and Ru at 400 eV": -16.1, "K_sv and Ru_pv at 400 eV": 28.3, "K_sv_GW and Ru_sv_GW at 900 eV": 2.4}}, {"distance_Å": 1.8, "all_electrons_eV": 1.048, "VASP_eV": {"K_pv and Ru at 400 eV": 1.474, "K_sv and Ru_pv at 400 eV": 1.606, "K_sv_GW and Ru_sv_GW at 900 eV": 1.065}}, {"distance_Å": 2.0, "all_electrons_eV": -0.503, "VASP_eV": {"K_pv and Ru at 400 eV": -0.034, "K_sv and Ru_pv at 400 eV": -0.27, "K_sv_GW and Ru_sv_GW at 900 eV": -0.474}}, {"distance_Å": 2.2, "all_electrons_eV": -0.951, "VASP_eV": {"K_pv and Ru at 400 eV": -0.659, "K_sv and Ru_pv at 400 eV": -0.839, "K_sv_GW and Ru_sv_GW at 900 eV": -0.919}}]}, "notes_on_the_results": {"doubts": ["At 1.8 Å a coupled-cluster amplitude is over 0.25, so one determinant describes the pair poorly, and MP2 and CCSD(T) are less sure there."]}, "run_times": ["a free atom's levels in PySCF, in r²SCAN and then Hartree–Fock, to choose its frozen core, 2 runs (1 atoms): 3 to 31 s each on 16 vCPUs (AMD EPYC).", "all-electron runs of a free atom in PySCF: a search of its configurations in r²SCAN, and then LDA, PBE0, ωB97M-V, Hartree–Fock, MP2 and CCSD(T), 2 runs (1 atoms): 12 to 129 s each on 16 vCPUs (AMD EPYC).", "all-electron runs of the pair at each distance in PySCF: a search of its configurations in r²SCAN, and then LDA, PBE0, ωB97M-V, Hartree–Fock, MP2 and CCSD(T) (2 atoms): 2,728 s on 32 vCPUs (AMD EPYC).", "a search of the pair's configurations, in all-electron Hartree–Fock in PySCF (2 atoms): 1,804 s on 16 vCPUs (AMD EPYC).", "all-electron runs of a free atom in PySCF, from each high-spin filling of its s and d orbitals: r²SCAN, LDA, PBE0, ωB97M-V, Hartree–Fock, MP2 and CCSD(T) (1 atoms): 512 s on 16 vCPUs (AMD EPYC).", "all-electron r²SCAN single points without spin in PySCF, of the pair and its atoms (2 atoms): 119 s on 16 vCPUs (AMD EPYC)."]}